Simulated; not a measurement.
{"fragment": "SiFCH3", "formula": "SiCH3F", "face": "NiSi(010)", "about": "Part of a network of reactions for the thermal atomic layer deposition of NiSi on itself. The slab was cut from the crystal at rev-vdW-DF2's lattice (a = 5.156, b = 3.364, c = 5.600 Å), and is 6.7 Å thick, with its lowest 40% of atoms held and Ni and Si outermost. In rev-vdW-DF2 its surface energy is 16% above that of the lowest face that was tried, (111), at chemical potentials midway between those of the film's equilibria with its two neighbouring solids. In rev-vdW-DF2's tests of this slab with Cl, CO and an adatom, a finer k-mesh than the energies' moved an energy of adsorption by up to 0.01 eV (0.9%), a wider cell (where the site was the same) by 0.05 eV (3.9%), and more held layers by 0.03 eV (2.3%), where the percentages are of those energies' mean size. Large adsorbates in the wide cell also shift the top atoms sideways, by up to 0.5 Å, which those tests don't cover. ", "method": "Plane-wave PAW DFT. rev-vdW-DF2 made the structures and vibrations, from starts that learned potentials proposed, and r²SCAN+rVV10, optB88-vdW and RPBE are single points on those structures. optB88-vdW is close kin to rev-vdW-DF2, so their agreement shows little, and RPBE has no dispersion, so it binds large fragments too weakly. A star marks what is adsorbed. Each fragment is alone in its cell on a clean face, where a film that grows is crowded and rough. Energies are electronic, with no zero-point energy unless they say so. The slab is Ni40Si40, with its lowest 32 atoms held, in a cell of 1.16 nm² by 22.5 Å, with a dipole correction. Its k-mesh is 2×2 shifted for structures and 3×3 shifted for energies, which are extrapolated from a Gaussian smearing of 0.2 eV. Each energy had a search for lower electronic states. rev-vdW-DF2's also tested for a magnet, and the other methods have spin only where it found one. Free molecules and solids were relaxed in rev-vdW-DF2 too, in cells and meshes of their own, and each method has one cutoff for them and the slab. Atoms count as bonded within 1.22 times the sum of their covalent radii plus 0.1 Å, and hollows of different stacking aren't told apart. Wavenumbers are with the slab held still, so by the reduced mass the stretch of a bond to one of its atoms is too low, by up to about half where that atom is much the lighter.", "search": "The learned potential PET-MAD relaxed 112 starts, which were made by docking it at random sites. It then tried 64 changes to the lowest. Another learned potential relaxed 144 more starts. DFT relaxed 5 of the proposed structures.", "known_errors": ["Against 9 binding energies of H, O and small molecules on Ru, Rh and Ir, derived from measurements, the mean absolute error was 0.33 eV (29% of the mean size) in rev-vdW-DF2, 0.49 (43%) in r²SCAN+rVV10, 0.33 (29%) in optB88-vdW and 0.29 (25%) in RPBE. In rev-vdW-DF2, all of them were too strong. RPBE's error is mostly that of NH₃ and two alkanes, which it binds too weakly or not at all. In rev-vdW-DF2, 7 differences between them of over 0.2 eV (0.61 on average) were 25% off, and 100% had the right sign. So rev-vdW-DF2 missed our pass mark (0.2 eV and 25%, with differences under 50% off and 85% right in sign). Trends between faces are barely tested. No measured case had a halogen, a precursor or a large ligand, or was on Mo or a compound.", "A random 75 early fragments were searched again, about three times as hard and from another seed. In rev-vdW-DF2 that found a state over 0.1 eV lower (3% of a mean formation energy) in 6 of them, by at most 0.8 eV. The larger ones among them had had about 50 to 65 starts on PET-MAD, where later ones have 112."], "first_starts_that_became_something_else_on_PET-MAD": {"SiCH3* + F*": 11}, "formation_energy_eV": {"reaction": "CH4(g) + SiH4(g) + HF(g) → SiFCH3* + 3 H2(g)", "rev-vdW-DF2": -1.93, "r²SCAN+rVV10": -2.16, "optB88-vdW": -1.97, "RPBE": -1.23, "range": "0.93 eV, 51% of their mean size (0.23 eV without RPBE)", "signs": "agree"}, "in_rev-vdW-DF2": {"bonded": "Si to 2 Si", "bonds_to_the_slab_Å": {"Si5–Si(s)": [2.36, 2.38]}, "own_bonds_Å": {"C1–H2": 1.1, "C1–H3": 1.1, "C1–H4": 1.1, "C1–Si5": 1.87, "Si5–F6": 1.63}, "bader_charge_e": 0.08, "bader_charges_e": {"C1": -0.73, "H2": 0.03, "H3": 0.03, "H4": 0.02, "Si5": 1.59, "F6": -0.87}, "work_function_eV": {"clean": 5.01, "with_it": 4.89}, "largest_move_of_a_slab_atom_Å": 0.12, "wavenumbers_cm-1": "36 102 114 142 153 167 297 303 670 741 747 815 1226 1384 1389 2924 3000 3018", "poses_and_their_eV_above_it_on_the_structures_mesh": [["Si to 2 Si", 0.0], ["Si to 2 Si", 0.03], ["Si to 2 Si", 0.05], ["Si to 1 Ni and 2 Si", 0.19]], "structure_Å": "C1 0.00 0.00 2.97; H2 -0.52 -0.75 3.59; H3 0.56 0.68 3.63; H4 -0.75 0.59 2.42; Si5 1.18 -0.85 1.79; F6 2.28 -1.62 2.71; Si(s) 2.20 0.46 0.09; Si(s) 0.12 -2.07 0.07"}, "run_times": ["a search for a fragment's poses with the learned potential PET-MAD (86 atoms): 497 s on 16 vCPUs (AMD EPYC).", "relaxations with a learned potential, and not DFT (86 atoms): 20 s on one shared H100.", "rev-vdW-DF2 relaxation of a slab, 6 runs (80 to 86 atoms): 40 to 228 s each on 16 vCPUs (AMD EPYC, Intel Xeon).", "rev-vdW-DF2 single point on a slab, with a search for lower electronic states, 3 runs (80 to 86 atoms): 25 to 763 s each on 16 vCPUs (AMD EPYC, Intel Xeon).", "r²SCAN+rVV10 single point on a slab, with a search for lower electronic states, 2 runs (80 to 86 atoms): 243 to 595 s each on 16 vCPUs (Intel Xeon).", "optB88-vdW single point on a slab, with a search for lower electronic states, 2 runs (80 to 86 atoms): 48 to 52 s each on 16 vCPUs (AMD EPYC, Intel Xeon).", "RPBE single point on a slab, with a search for lower electronic states, 2 runs (80 to 86 atoms): 28 to 126 s each on 16 vCPUs (AMD EPYC, Intel Xeon).", "rev-vdW-DF2 force constants of an adsorbate by finite differences in the DFT code (86 atoms): 1,676 s on 16 vCPUs (Intel Xeon)."]}